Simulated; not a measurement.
{"formula": "NaUO3", "space_group": "Pnma", "property": "magnetic ordering temperature, exchange couplings and magnons", "method": {"name": "r²SCAN+U (U = 1 eV on uranium) fit to collinear orders' energies, with a classical Monte Carlo", "program": "The DFT code and UppASD 6.0.2", "known_error": "Our tests had too few crystals with such spins to give its error."}, "notes": ["The couplings are from the energies of collinear orders, with the relaxed crystal held. 15 runs were made, in cells of up to 40 atoms. The k-meshes have 16 to 36 points.", "The Curie–Weiss temperature is much rougher than an ordering temperature, and can have the wrong sign where couplings compete.", "With the same couplings, quantum spins S would have mean-field and Curie–Weiss temperatures (S + 1)/S times as large as these classical ones.", "With a U the couplings and magnons may still be too strong. Classical spins order too low, which can hide that in the temperature.", "The remaining notes are on the crystal's structure and ground state.", "The ground state's moments on uranium are the spins alone, without the orbital moments that spin–orbit coupling brings. The real moments on uranium, and their order, may be quite different, or they may vanish.", "In our tests on UO₂, CeO₂ and CeF₃, the gap in r²SCAN+U was about 1 to 3 eV too narrow (against the measured gaps in Chen and Kaltsoyannis, J. Phys. Chem. C 126, 11426, 2022; Lukens et al., Chemical Science, 2023; and Itoh et al., Journal of Luminescence, 2009).", "With spin–orbit coupling a gap in r²SCAN+U is usually too narrow, so it needn't be nearer the real one than the gap without.", "r²SCAN+U can choose the wrong magnetic order, or give one to a crystal that really has none."], "values": {"neel_temperature_K": null}, "structure": {"cell": {"a": 5.914, "b": 8.281, "c": 5.765}, "sites": [["Na", "4c", 0.0353, 0.25, 0.4933], ["U", "4a", 0, 0, 0], ["O", "4c", 0.4641, 0.25, 0.5998], ["O", "8d", 0.1986, 0.5522, 0.6958]], "relaxed_in": "r²SCAN+U (U = 1 eV on uranium)", "starting_structure": "a measured one from the Crystallography Open Database"}, "measured": ["The measured magnetic order is antiferromagnetic, in a G-type pattern, by neutron diffraction, on a powder (Berghe et al., Journal of Solid State Chemistry, 2004).", "A real order can be non-collinear, or repeat over a longer distance than any of the few arrangements that are calculated."], "ground_state": {"method": "r²SCAN+U", "program": "dft", "energy_above_hull_meV_per_atom": 0, "magnetic_order": "antiferromagnetic"}, "notes_on_the_results": {"notes": ["Because of the f moments of U, none of the figures below is given as a value.", "They are fitted to E = −Σ J e·e over pairs of unit vectors, so a positive J favours parallel spins. There are 7 couplings, out to 7.1 Å, which take in those of longer bonds. Of the couplings, 4 are too small to tell from none, and taken as none. The fit misses the energies by 0.01 meV per spin, where those energies span 11 meV per spin. The spins are U 1.0 μB, by the orders' net moments. Spin–orbit coupling is left out, and the functional describes the f moments of U badly, so what follows may be far from the truth.", "The chief couplings in meV, each with the first atom's number of such neighbours and how their spins lie: U–U −1.77 (6 at 4.13 Å, opposed), +0.01 (2 at 5.76 Å, parallel).", "All of one atom's couplings add up to: U +10.6 meV. In such a sum each counts as positive where it favours this order. In the model, parallel spins lie 11 meV per spin above this order, with the structure held.", "In the model this order is stable against every small turn, so no spiral, canting or other order lies lower.", "In a classical Monte Carlo (UppASD) it orders at 30 K, against 41 K in mean field. The Curie–Weiss temperature is −41 K.", "Magnons, by UppASD's linear spin-wave theory without anisotropy: their band is 21 meV wide, and long waves travel at 7.8 km/s."]}, "run_times": {"this_property": ["r²SCAN+U single point, 12 runs (spin-polarised): from 56 s (20 atoms, 36 k-points) to 4.0 min (40 atoms, 16 k-points) on 4 vCPUs (AMD EPYC), summing to 31 min.", "r²SCAN+U single point, 3 runs (40 atoms, 3×3×3 k-mesh, spin-polarised): 38 to 49 s each on 16 vCPUs (AMD EPYC), summing to 2.3 min.", "UppASD, classical Heisenberg Monte Carlo temperature scan with the model's ground state and spin waves (4 spins and 16 couplings per cell, supercells of some thousands of spins): 19 s on 16 vCPUs (AMD EPYC).", "Together these used 2.8 vCPU-hours."]}}